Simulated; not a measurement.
{"formula": "SrZn3Ti4O12", "space_group": "Im-3", "property": "spin–orbit splittings at the band edges", "method": {"name": "r²SCAN with spin–orbit coupling", "program": "dft", "known_error": "In our tests on 11 semiconductors with no atom heavier than tellurium, r²SCAN's split-off energies were typically 5% under the measured ones (in Carrier and Wei, arXiv:cond-mat/0403409), while its gaps are usually too narrow, and its spin splittings have had only one test against measurement (Sakano et al., arXiv:1205.3005)."}, "notes": ["The bands, and so the gap, were made self-consistent with spin–orbit coupling, with no atom moved.", "The crystal has an inversion, which with time reversal keeps every level twofold, so no band's spins are split.", "The remaining notes are on the crystal's structure and ground state.", "The gap in r²SCAN is typically 20 to 30% too narrow, by our tests."], "values": {"r²SCAN_gap_without_the_coupling_eV": 2.35, "r²SCAN_gap_with_the_coupling_eV": 2.35, "valence_top_at": "H", "conduction_bottom_at": "H", "valence_split_off_energy_eV": 0.015, "valence_spin_splitting_meV": 0, "valence_spin_splitting_coefficient_α_eV_Å": 0, "conduction_spin_splitting_meV": 0, "conduction_spin_splitting_coefficient_α_eV_Å": 0}, "structure": {"cell": {"a": 7.469}, "sites": [["Sr", "2a", 0, 0, 0], ["Zn", "6b", 0, 0.5, 0.5], ["Ti", "8c", 0.25, 0.25, 0.25], ["O", "24g", 0, 0.1861, 0.3023]], "relaxed_in": "r²SCAN", "starting_structure": "a calculated one from the Open Quantum Materials Database"}, "ground_state": {"method": "r²SCAN", "program": "dft", "energy_above_hull_meV_per_atom": 50, "magnetic_order": "none"}, "notes_on_the_results": {"notes": ["Without the coupling, the valence edge at H is a threefold level. With it, the edge there is fourfold, counting spins, and a twofold level lies 15 meV lower, which is the split-off energy.", "Without the coupling, the conduction edge isn't a threefold level that lies clear of the other bands, so it gets no split-off energy."]}, "run_times": {"this_property": ["r²SCAN+SOC single point with band energies (20 atoms, 4×4×4 k-mesh, with a search for the band edges over many further k-points): 13 s on 16 vCPUs (AMD EPYC)."]}}